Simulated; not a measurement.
{"formula": "C14H12ClNO2", "space_group": "P-1", "property": "relaxed structure and formation energy", "method": {"name": "r²SCAN+rVV10", "program": "dft", "known_error": "On molecular and organic crystals with hydrogen in our tests, none with a Hubbard U, it put 14 formation energies 0.1 eV per atom below their measured enthalpies, and made volumes 5% too small, on average. Its competing phases and elements may have used any of our builds. Put on one zero, their energies agreed within 0.13 meV per atom in nine of ten, but about one magnetic run in fifty ended in another state."}, "notes": ["The hull is built from a list of measured and predicted phases of these elements, in the same method. Most of those were relaxed by a learned potential and then loosely by DFT, which in a few left the potential's cell as it was.", "The formation energy leaves out zero-point energy, which matters with so much hydrogen, and in our tests those of compounds rich in N–H bonds lay 0.06 to 0.19 eV per atom below their measured enthalpies.", "The cohesive energy is relative to free atoms, and not to free molecules.", "An organic compound can lie far above the hull and still keep, since its bonds change only over high barriers.", "The groups are judged by their atoms' distances, and leave out bonds to metals.", "A label such as C1 counts that element's sites, in the structure's order.", "The formation energy is relative to graphite, H₂ molecules, O₂ molecules, N₂ molecules and Cl₂ molecules.", "Our list of phases has no other structure of this formula, so none was compared.", "In a crystal of molecules, the gap in r²SCAN+rVV10 was typically 35 to 45% narrower than by G₀W₀ in our tests."], "caution": "Some of these results are doubtful; see the notes after them.", "structure": {"cell": {"a": 6.824, "b": 7.11, "c": 13.761, "alpha": 78.1, "beta": 72.96, "gamma": 67.42}, "sites": [["C", "2i", 0.0394, 0.3974, 0.3919], ["C", "2i", 0.1349, -0.025, 0.2399], ["C", "2i", -0.0292, 0.7437, 0.8876], ["C", "2i", 0.1545, 0.1549, 0.183], ["C", "2i", 0.1125, 0.543, 0.3171], ["C", "2i", 0.006, 0.1081, 0.7765], ["C", "2i", 0.1149, 0.8259, 0.901], ["C", "2i", 0.135, 0.0096, 0.8483], ["C", "2i", 0.1936, 0.2155, 0.4244], ["C", "2i", 0.1929, 0.5658, 0.5643], ["C", "2i", 0.3389, 0.4987, 0.2792], ["C", "2i", 0.2846, 0.1041, 0.8627], ["C", "2i", 0.415, 0.1751, 0.3861], ["C", "2i", 0.4859, 0.3196, 0.3139], ["H", "2i", -0.0419, 0.6018, 0.931], ["H", "2i", 0.2235, 0.9012, 0.299], ["H", "2i", 0.2649, 0.2193, 0.195], ["H", "2i", 0.1349, 0.1061, 0.4806], ["H", "2i", 0.1925, 0.2846, 0.6935], ["H", "2i", 0.1961, 0.2657, 0.8742], ["H", "2i", 0.3558, 0.0266, 0.9275], ["H", "2i", 0.3978, 0.6051, 0.2209], ["H", "2i", 0.4034, 0.6571, 0.4631], ["H", "2i", 0.3408, 0.709, 0.7164], ["H", "2i", 0.419, 0.0984, 0.7949], ["H", "2i", 0.4676, 0.9659, 0.5881], ["O", "2i", 0.2407, 0.7057, 0.4919], ["O", "2i", 0.3405, 0.4132, 0.5922], ["N", "2i", 0.0368, 0.2847, 0.7186], ["Cl", "2i", 0.2807, 0.6845, -0.015]], "relaxed_in": "r²SCAN+rVV10", "before_relaxation": {"source": "a measured one from the Crystallography Open Database", "space_group": "P-1", "cell": {"a": 6.705, "b": 7.278, "c": 14.163, "alpha": 77.17, "beta": 79.91, "gamma": 65.49}, "sites": [["C", "2i", 0.0208, 0.4083, 0.394], ["C", "2i", 0.0522, 0.0067, 0.2497], ["C", "2i", 0.0542, 0.7447, 0.894], ["C", "2i", 0.0627, 0.1789, 0.1873], ["C", "2i", 0.0674, 0.5607, 0.3239], ["C", "2i", 0.0744, 0.0872, 0.7712], ["C", "2i", 0.1779, 0.8389, 0.9138], ["C", "2i", 0.1912, 0.0132, 0.8536], ["C", "2i", 0.1931, 0.2194, 0.422], ["C", "2i", 0.2039, 0.5574, 0.5617], ["C", "2i", 0.2874, 0.5154, 0.2835], ["C", "2i", 0.3205, 0.1208, 0.8764], ["C", "2i", 0.4064, 0.1795, 0.3819], ["C", "2i", 0.4512, 0.3287, 0.3127], ["H", "2i", 0.0487, 0.6281, 0.9356], ["H", "2i", 0.1287, 0.9546, 0.3049], ["H", "2i", 0.1476, 0.2429, 0.1998], ["H", "2i", 0.1623, 0.1198, 0.4684], ["H", "2i", 0.227, 0.25, 0.683], ["H", "2i", 0.2662, 0.2604, 0.8437], ["H", "2i", 0.3051, 0.118, 0.9453], ["H", "2i", 0.3218, 0.6125, 0.2368], ["H", "2i", 0.3537, 0.6761, 0.4732], ["H", "2i", 0.4048, 0.698, 0.7145], ["H", "2i", 0.473, 0.0531, 0.8548], ["H", "2i", 0.4811, 0.9459, 0.5991], ["O", "2i", 0.2247, 0.7088, 0.4957], ["O", "2i", 0.3655, 0.3983, 0.5843], ["N", "2i", 0.0971, 0.2556, 0.7054], ["Cl", "2i", 0.3103, 0.7348, 0.0154]]}}, "values": {"formation_energy_eV_per_atom": -0.188, "energy_above_hull_meV_per_atom": 210, "cohesive_energy_eV_per_atom": 5.11, "band_gap_eV": 2.58, "gap_is_direct": false, "least_direct_gap_eV": 2.59, "density_g_per_cm3": 1.48, "volume_Å3_per_atom": 9.77, "magnetic_order": "none", "covalent_groups_of_non_metals_per_formula_unit": {"C14H12ClNO2": 1}, "dimensions_of_bonding": 0, "is_polar": false, "nearest_neighbours_Å": {"H–O": 1.01, "H–N": 1.02, "C–H": 1.08, "C–O": 1.25, "C–N": 1.37, "C–C": 1.38, "C–Cl": 1.74}, "neighbours": {"C1 and C8": "3 C at 1.39 to 1.49 Å", "C2, C3, C4, C9, C11, C13 and C14": "1 H at 1.08 Å and 2 C at 1.38 to 1.41 Å (C–C–C 119 to 121°)", "C5 and C6": "1 N at 1.37 to 1.40 Å and 2 C at 1.39 to 1.43 Å", "C7": "2 C at 1.39 Å (123° apart) and 1 Cl at 1.74 Å", "C10": "2 O at 1.25 and 1.32 Å (121° apart) and 1 C at 1.46 Å", "C12": "3 H at 1.09 Å and 1 C at 1.49 Å", "H1, H2, H3, H4, H6, H7, H8, H10, H11 and H12": "1 C at 1.08 to 1.09 Å", "H5": "1 N at 1.02 Å, facing 1 O at 1.78 Å (N–H···O 137°)", "H9": "1 O at 1.01 Å, facing 1 O at 1.61 Å (O–H···O 175°)", "O1": "1 H at 1.01 Å and 1 C at 1.32 Å", "O2": "1 C at 1.25 Å", "N": "1 H at 1.02 Å and 2 C at 1.37 and 1.40 Å (C–N–C 129°)", "Cl": "1 C at 1.74 Å"}, "lowest_mixture_of_other_formulas": [{"formula": "C", "share_of_atoms": 0.433}, {"formula": "H2O", "space_group": "R-3", "share_of_atoms": 0.2, "formation_energy_eV_per_atom": -1.067, "structure_is_from": "the Materials Project"}, {"formula": "NH4Cl", "space_group": "P-43m", "share_of_atoms": 0.2, "formation_energy_eV_per_atom": -0.706, "structure_is_from": "the Materials Project"}, {"formula": "CH4", "space_group": "I-43m", "share_of_atoms": 0.167, "formation_energy_eV_per_atom": -0.258, "structure_is_from": "the Materials Project"}], "energy_above_that_mixture_meV_per_atom": 210}, "measured": ["The calculation began from the structure of COD 1557484 (Ranjan et al., IUCrJ, 2020, doi:10.1107/S205225251901604X)."], "notes_on_the_results": {"notes": ["DFT reaches this structure both by itself and after a learned potential has taken the relaxation's first steps. No distortion of lower symmetry was looked for, except any that an order of spins or orbitals brings, so the crystal may be unstable against one.", "The crystal's relaxation moved far from the starting structure.", "The strongest bonds, judged by their lengths, form separate C₁₄H₁₂O₂NCl groups, and the shortest contact between those is H–O at 1.61 Å. Between atoms other than H it is O–O at 2.61 Å.", "No moments survive from a start with parallel spins.", "The band gap is indirect, from a point near k = (0.32, 0.16, 0.18) to Γ. At their nearest, the two edges' k-points lie 0.30 Å⁻¹ apart. The least direct gap lies at Γ. Here k is in the reciprocal axes of the conventional cell."]}, "run_times": {"relaxation_and_ground_state": ["The learned potential PET-MAD, first guess at the structure, which DFT may not use (60 atoms): 50 s on 4 vCPUs (AMD EPYC).", "r²SCAN+rVV10 single point, 2 runs (60 atoms, 18 k-points, spin-polarised): 7 to 8 s each on 16 vCPUs (AMD EPYC).", "r²SCAN+rVV10 relaxation, 5 runs (60 atoms): from 5 s (18 k-points, 2 steps) to 32 s (80 k-points, 2 steps) on 16 vCPUs, summing to 92 s.", "r²SCAN+rVV10 single point with band energies, 3 runs (60 atoms, 18 k-points): from 6 s (bands at 15 k-points) to 38 s (bands at 89 k-points) on 16 vCPUs, summing to 59 s.", "Together these used 48 vCPU-minutes."]}}